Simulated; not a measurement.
{"formula": "InGaP2S8", "space_group": "P222", "property": "Raman spectrum", "method": {"name": "harmonic modes at Γ, from force constants by displacements in r²SCAN+rVV10, and Born charges and Raman tensors by perturbation theory in r²SCAN, with Placzek's formula for a powder's areas at 532 nm and 300 K, off resonance", "program": "The DFT code, with our own scripts for the modes, their symmetries and their areas", "known_error": "In our tests on 40 insulators, half of 110 measured Raman lines were met within 1.4%, and nine in ten within 7%; the line of largest area was the one that is measured strongest in 8 of 10 crystals (whose spectra we took from memory), and no efficiency was set against a measured one."}, "notes": ["Strongest means of largest area. Widths aren't calculated, and a narrow line may stand taller.", "Only a few kinds of bond are examined in naming a mode's motion, so it may also stretch others.", "Stability away from Γ wasn't calculated.", "The remaining notes are on the crystal's structure and ground state.", "The gap in r²SCAN+rVV10 is typically 20 to 30% too narrow, by our tests."], "caution": "Some of these results are doubtful; see the notes after them.", "structure": {"cell": {"a": 5.743, "b": 6.104, "c": 9.228}, "sites": [["In", "1a", 0, 0, 0], ["Ga", "1g", 0, 0.5, 0.5], ["P", "1c", 0, 0.5, 0], ["P", "1h", 0.5, 0.5, 0.5], ["S", "4u", 0.2103, 0.2975, 0.1236], ["S", "4u", 0.278, 0.299, 0.6149]], "relaxed_in": "r²SCAN+rVV10", "starting_structure": "a calculated one, made by putting other elements into a structure from the Materials Project or the Crystallography Open Database and relaxing it with the learned potential PET-OMat"}, "values": {"lines_allowed_by_symmetry": 33, "strongest_line_cm-1": 147, "strongest_line_percent_of_area": 24, "strongest_line_efficiency_1e-9_per_cm_per_sr": 510, "total_efficiency_1e-9_per_cm_per_sr": 2100, "lines": [{"frequency_cm-1": 32, "symmetry": "B2", "area_percent_of_strongest": null, "kinetic_energy_and_motion": "S 64%"}, {"frequency_cm-1": 37, "symmetry": "B3", "area_percent_of_strongest": null, "kinetic_energy_and_motion": "In 44%, S 37%"}, {"frequency_cm-1": 49, "symmetry": "B1", "area_percent_of_strongest": null, "kinetic_energy_and_motion": "S 34%, Ga 30%, In 28%"}, {"frequency_cm-1": 64, "symmetry": "B3", "area_percent_of_strongest": 9, "kinetic_energy_and_motion": "S 82%"}, {"frequency_cm-1": 66, "symmetry": "B1", "area_percent_of_strongest": 4, "kinetic_energy_and_motion": "S 54%, In 34%"}, {"frequency_cm-1": 79, "symmetry": "B2", "area_percent_of_strongest": "<1", "kinetic_energy_and_motion": "S 74%, Ga 20%"}, {"frequency_cm-1": 91, "symmetry": "B3", "area_percent_of_strongest": 23, "kinetic_energy_and_motion": "S 78%"}, {"frequency_cm-1": 105, "symmetry": "B1", "area_percent_of_strongest": 1, "kinetic_energy_and_motion": "S 54%, Ga 32%"}, {"frequency_cm-1": 113, "symmetry": "B2", "area_percent_of_strongest": "<1", "kinetic_energy_and_motion": "S 62%, Ga 22%"}, {"frequency_cm-1": 135, "symmetry": "A", "area_percent_of_strongest": 11, "kinetic_energy_and_motion": "S 100%"}, {"frequency_cm-1": 147, "symmetry": "A", "area_percent_of_strongest": 100, "kinetic_energy_and_motion": "S 100%"}, {"frequency_cm-1": 194, "symmetry": "B1", "area_percent_of_strongest": "<1", "kinetic_energy_and_motion": "S 76%, P 20%"}, {"frequency_cm-1": 195, "symmetry": "B2", "area_percent_of_strongest": 15, "kinetic_energy_and_motion": "S 75%, P 18%"}, {"frequency_cm-1": 195, "symmetry": "B3", "area_percent_of_strongest": 5, "kinetic_energy_and_motion": "S 79%, P 18%"}, {"frequency_cm-1": 211, "symmetry": "B1", "area_percent_of_strongest": 2, "kinetic_energy_and_motion": "S 76%, P 21%"}, {"frequency_cm-1": 249, "symmetry": "B2", "area_percent_of_strongest": 2, "kinetic_energy_and_motion": "S 48%, In 45%"}, {"frequency_cm-1": 287, "symmetry": "B3", "area_percent_of_strongest": "<1", "kinetic_energy_and_motion": "Ga 53%, S 42%"}, {"frequency_cm-1": 304, "symmetry": "B1", "area_percent_of_strongest": 3, "kinetic_energy_and_motion": "S 91%"}, {"frequency_cm-1": 307, "symmetry": "B3", "area_percent_of_strongest": 4, "kinetic_energy_and_motion": "S 89%"}, {"frequency_cm-1": 312, "symmetry": "B1", "area_percent_of_strongest": 2, "kinetic_energy_and_motion": "S 81%, Ga 18%"}, {"frequency_cm-1": 334, "symmetry": "A", "area_percent_of_strongest": 54, "kinetic_energy_and_motion": "S 100%"}, {"frequency_cm-1": 335, "symmetry": "B2", "area_percent_of_strongest": 5, "kinetic_energy_and_motion": "S 79%, Ga 21%"}, {"frequency_cm-1": 340, "symmetry": "A", "area_percent_of_strongest": 6, "kinetic_energy_and_motion": "S 100%"}, {"frequency_cm-1": 368, "symmetry": "B2", "area_percent_of_strongest": 7, "kinetic_energy_and_motion": "S 77%, P 16%"}, {"frequency_cm-1": 378, "symmetry": "B3", "area_percent_of_strongest": 4, "kinetic_energy_and_motion": "S 71%, P 19%"}, {"frequency_cm-1": 407, "symmetry": "A", "area_percent_of_strongest": 83, "kinetic_energy_and_motion": "S 100%"}, {"frequency_cm-1": 421, "symmetry": "A", "area_percent_of_strongest": 66, "kinetic_energy_and_motion": "S 100%"}, {"frequency_cm-1": 525, "symmetry": "B1", "area_percent_of_strongest": "<1", "kinetic_energy_and_motion": "P 58%, S 41%; stretches P–S"}, {"frequency_cm-1": 528, "symmetry": "B2", "area_percent_of_strongest": 2, "kinetic_energy_and_motion": "P 64%, S 33%; stretches P–S"}, {"frequency_cm-1": 533, "symmetry": "B3", "area_percent_of_strongest": 2, "kinetic_energy_and_motion": "P 60%, S 39%; stretches P–S"}, {"frequency_cm-1": 538, "symmetry": "B1", "area_percent_of_strongest": 1, "kinetic_energy_and_motion": "P 56%, S 42%; stretches P–S"}, {"frequency_cm-1": 559, "symmetry": "B3", "area_percent_of_strongest": "<1", "kinetic_energy_and_motion": "P 63%, S 32%; stretches P–S"}, {"frequency_cm-1": 561, "symmetry": "B2", "area_percent_of_strongest": "<1", "kinetic_energy_and_motion": "P 59%, S 39%; stretches P–S"}], "optical_modes_by_where_symmetry_allows_them": {"Raman": "6A", "Raman and infrared": "9B1 + 9B2 + 9B3"}, "mean_electronic_permittivity": 4.05}, "ground_state": {"method": "r²SCAN+rVV10", "program": "dft", "energy_above_hull_meV_per_atom": 80, "magnetic_order": "none"}, "notes_on_the_results": {"notes": ["Its lines under 50 cm⁻¹ aren't counted among the strongest, in the shares or in the efficiencies. They lie close to the laser's own line, and their areas go nearly as the inverse square of an unsure frequency. As calculated, and in percent of the strongest line above 50 cm⁻¹, those areas are 25 at 32, 24 at 37 and 8 at 49 cm⁻¹.", "The line at 407 cm⁻¹ is 83% as strong as the strongest, so a small error could make them change places.", "For the three strongest lines above 50 cm⁻¹, the sites with at least 15% of the kinetic energy are: S2 (76%) and S1 (24%) in the A line at 147 cm⁻¹; S1 (100%) in the A line at 407 cm⁻¹; S2 (100%) in the A line at 421 cm⁻¹. An element's sites are numbered in the structure's order.", "With a least direct gap of only 2.84 eV in r²SCAN+rVV10, the Raman strengths are rough, and in our test a gap of 1.2 eV gave ZnO the wrong strongest line. They grow fast as a gap narrows, so any error in the gap shows in them, and a laser of 2.33 eV that is near the real gap, or above it, gives other strengths, by resonance.", "Polar modes are given at their transverse frequencies, with only the Raman area that is scattered within about 15 cm⁻¹ of those. Their longitudinal and oblique waves scatter at other frequencies, up to 582 cm⁻¹, and are left out of the lines, the total and the shares.", "The remaining notes are on the crystal's structure and ground state.", "In a separate calculation of its elastic constants at 0 K, a strain lowered the structure's energy, so it came out mechanically unstable. These values are for it undistorted."]}, "run_times": {"this_property": ["r²SCAN+rVV10 finite-difference Γ-point phonons with their ground state (12 atoms, 75 k-points): 1.7 min on 16 vCPUs (AMD EPYC).", "r²SCAN DFPT permittivity and Born charges with their ground state (12 atoms, 75 k-points, further k-points of its own for the field's response): 29 s on 4 vCPUs (Intel Xeon 6975P-C).", "r²SCAN DFPT Raman tensors and χ⁽²⁾ with their ground state (12 atoms, 48 k-points, further k-points of its own for the field's response): 51 s on 16 vCPUs (AMD EPYC).", "Together these used 43 vCPU-minutes."]}}